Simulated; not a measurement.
{"property": "XPS core-level shifts at a defect", "host": "bulk 2H-WSe₂", "formula": "WSe2", "space_group": "P6_3/mmc", "defect": "a vacancy of Se", "symbol": "v_Se(0)", "charge": 0, "series": ["Core-level shifts of the host's atoms around native defects in bulk 2H-WSe₂"], "method": "Every value is calculated by DFT, and not measured, in the plane-wave PAW program VASP 6.6.1. The cell has 120 sites, on the measured lattice (Schutte et al., Journal of Solid State Chemistry, 1987, doi:10.1016/0022-4596(87)90057-0), with one mean-value k-point, a cutoff of 320 eV and the PAW files Se_GW and W_sv. The start is the lowest state of this charge in an earlier search of many sites, shapes and spins, in r²SCAN and HSE06. Its relaxation is in the meta-GGA r²SCAN, as a closed shell. That state's bonds, charges and core levels are used to choose at most three atoms, within 5.5 Å of the defect. On that structure, r²SCAN, the screened hybrid HSE06 and the GGA PBEsol give each one's binding energy as the difference of two total energies (ΔSCF), without and with a whole core hole. Its electron leaves the cell, the valence electrons relax, and the atoms and the other core electrons are held. The hole has no spin, and there is no spin–orbit coupling. Such an energy holds a constant of the PAW file, so only its shift is given, from a reference in the same supercell. Our own code aligns each cell with the perfect one by its far atoms' core levels, and takes out the potential of a charged defect's images, as Kumagai and Oba's point charges (Phys. Rev. B 89, 195205) in the crystal's calculated static permittivity. Bader charges are from critic2, with the smooth valence density summed in the whole density's basins, so they can differ from all-electron ones. The warm-ups start from neutral atoms' density, which in a charged cell draws a harmless warning from VASP's mixer (BRMIX).", "definitions": "A positive shift is to a higher binding energy. It's that between two peaks of one sample, with one Fermi level, in the limit of few defects. A defect that moves the Fermi level also moves all the peaks together, which isn't counted. A charged defect's own potential is counted, with no screening by free carriers or by a nearby defect of the other sign. The initial-state part is from the Kohn–Sham core level in the ground state, and the screening part is the rest, which is negative where the electrons screen the hole better than at the reference. The final state is the one that an SCF with a closed shell reached, and there are no satellites, widths or intensities. Few atoms lie beside a dilute defect, so a shift doesn't show that its peak could be seen. A small v is a vacancy.", "lab_check": "This method missed its lab check, whose mark was a mean miss of 25%. On 36 shifts of a host's atom with one or two known bonds changed, r²SCAN's mean miss was 0.63 eV, or 56% of the measured shifts' mean size (59% in HSE06 and 52% in PBEsol). Of the 34 that were measured at 0.3 eV or more, it gave 33 the right sign and 1 almost no shift, but it gave the smaller shift of Si–H in silicon the wrong sign. All are lines of O, C, Si, Ge or As, so no metal's line was checked, and none was measured at a lone defect in a bulk crystal. They are of the same bond at a surface, at an interface or in a film, where its strain, screening and charge differ. Our shift was too large in 13 of the 14 where our defect was charged (mostly O–H), and too small in 15 of the 22 where it was neutral. On 6 shifts between two forms of a guest, mostly in heavily doped or implanted samples, r²SCAN's mean miss was 2.55 eV (89%), with every sign right. Most of that miss is from two shifts in SiO₂ between forms of opposite charge, which it made about 2.5 times too large.", "known_error": "In our tests in r²SCAN, a cell about twice as large moved 35 shifts at 16 charged defects by a mean 0.02 eV (1.5% of their mean size) and at most 0.08, and 12 shifts at 6 neutral ones by a mean 0.04 eV (6%) and at most 0.15, at a deep defect in silicon. A cutoff of 600 eV with harder PAW files for the light elements moved 20 shifts by a mean 0.01 eV (0.7%). Like atoms' core levels in the perfect cells differ by up to 0.04 eV, and mostly by under 0.01, so a shift of under 0.1 eV means little. Searching 61 defects again, with three times the random moves, found a lower state at 7 of their 183 stable charges (4%).", "notes": ["Any electrons in the empty site are counted in its neighbours' Bader charges, and can be shared out unevenly among like atoms, so only their sum is reliable."], "lines": [{"line": "W 4f", "atom": "W3", "which": "the W whose bonds the defect changes most, or one of several such, which is on or near a site of its own, 2.5 Å from the nearest part of the defect", "neighbours_in_r²SCAN": "5 Se at 2.49 to 2.53 Å", "Bader_charge_in_r²SCAN_e": 0.91, "against": "the line of W in the perfect crystal", "shift_eV": {"r²SCAN": 0.0, "HSE06": 0.02, "PBEsol": -0.01}, "agreement_between_methods": "The three methods agree that it's within 0.1 eV of zero. They span 0.03 eV.", "parts_in_r²SCAN_eV": {"initial_state": 0.04, "screening": -0.04}, "alignment_and_images_included_in_r²SCAN_eV": -0.08, "reference_sites_in_r²SCAN": [{"neighbours": "6 Se at 2.52 Å", "Bader_charge_e": 1.08}]}, {"line": "Se 3d", "atom": "Se10", "which": "of the Se at and around the defect, the one with the largest initial-state shift, which is on or near a site of its own, 3.5 Å from the nearest part of the defect", "neighbours_in_r²SCAN": "3 W at 2.49 Å", "Bader_charge_in_r²SCAN_e": -0.53, "against": "the line of Se in the perfect crystal", "shift_eV": {"r²SCAN": -0.09, "HSE06": -0.09, "PBEsol": -0.08}, "agreement_between_methods": "The three methods agree that it's within 0.1 eV of zero. They span 0.01 eV.", "parts_in_r²SCAN_eV": {"initial_state": -0.1, "screening": 0.01}, "alignment_and_images_included_in_r²SCAN_eV": -0.08, "reference_sites_in_r²SCAN": [{"neighbours": "3 W at 2.52 Å", "Bader_charge_e": -0.54}]}], "structure_in_r²SCAN": {"shape": "A 3-fold site of Se is empty.", "largest_force_eV_per_Å": 0.03, "triplet_above_the_closed_shell_at_this_structure_and_k_point_eV": 1.08, "nearest_and_most_shifted_atoms": {"columns": "atom, x, y and z (Å from the defect's middle), Bader charge (e), and initial-state shift (eV; Se 3d and W 4f) from its own site in the perfect crystal, or for one of the defect's own atoms from its reference", "rows": ["W1 1.523 0.883 1.725 +0.93 +0.04", "W2 -0.005 -1.770 1.723 +0.92 +0.04", "W3 -1.538 0.884 1.723 +0.91 +0.04", "Se4 3.170 0.000 0.018 -0.56 +0.00", "Se5 1.582 2.751 0.018 -0.56 +0.00", "Se6 -1.591 -2.752 0.013 -0.56 +0.00", "Se7 1.583 -2.758 0.016 -0.56 +0.00", "Se8 -3.184 0.002 0.014 -0.56 +0.00", "Se9 -1.600 2.755 0.016 -0.56 +0.00", "Se10 -0.009 -0.002 3.482 -0.53 -0.10", "Se11 -1.634 0.944 -3.143 -0.54 -0.02", "Se12 0.002 -1.888 -3.143 -0.54 -0.02", "Se13 1.636 0.944 -3.145 -0.54 -0.02", "W14 3.245 -1.880 1.679 +1.08 +0.04", "W15 -0.009 3.756 1.680 +1.08 +0.04", "W16 -3.258 -1.878 1.674 +1.08 +0.04", "Se17 3.252 0.020 3.342 -0.52 +0.09", "Se18 1.640 2.810 3.343 -0.52 +0.09", "Se19 1.605 -2.839 3.340 -0.52 +0.09", "Se20 -1.617 -2.835 3.338 -0.52 +0.09", "Se21 -3.266 0.021 3.338 -0.52 +0.09", "Se22 -1.659 2.812 3.340 -0.52 +0.09"]}, "primitive_cell_Å": ["3.2820 0.0000 0.0000", "-1.6410 2.8423 0.0000", "0.0000 0.0000 12.9600"], "supercell_matrix": [[0, -4, 0], [1, 0, 1], [-5, -3, 0]], "nearest_image_Å": 13.1}, "run_times": ["r²SCAN relaxation in VASP, with core levels and a triplet's single point (119 atoms): 619 s on 16 vCPUs (AMD EPYC).", "r²SCAN relaxation of the perfect cell in VASP, with core levels (120 atoms): 341 s on 16 vCPUs (AMD EPYC).", "r²SCAN single point in VASP, and its Bader charges in critic2, 2 runs (119 to 120 atoms): 173 to 237 s each on 16 vCPUs (AMD EPYC, Intel Xeon).", "r²SCAN single points without a core hole and with each, in VASP, from a semilocal warm-up, 3 runs (119 to 120 atoms): 311 to 617 s each on 16 vCPUs (AMD EPYC).", "HSE06 single point without a core hole, in VASP, from a semilocal warm-up, 2 runs (119 to 120 atoms): 1,001 to 1,273 s each on 16 vCPUs (AMD EPYC).", "HSE06 single point with a core hole, in VASP, from a semilocal warm-up, 4 runs (119 to 120 atoms): 719 to 1,068 s each on 16 vCPUs (AMD EPYC, Intel Xeon).", "PBEsol single points without a core hole and with each, in VASP, from a semilocal warm-up, 3 runs (119 to 120 atoms): 219 to 322 s each on 16 vCPUs (AMD EPYC, Intel Xeon).", "PBEsol single point without a core hole, in VASP, from a semilocal warm-up (120 atoms): 109 s on 16 vCPUs (AMD EPYC)."]}